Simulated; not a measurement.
{"formula": "InAlN2", "space_group": "I-42d", "property": "point defect", "of": {"defect": "In vacancy"}, "method": {"name": "r²SCAN supercell at one k-point, searched from several starting structures in PBEsol, corrected for its size, and set against HSE06's band edges", "program": "VASP 6.6.1, with our DFT code for the band edges and the permittivity, and pydefect 0.10.1 for the correction", "known_error": "This sort of defect wasn't checked systematically, but donors' levels deeper than 0.1 eV were 0.4 eV from measured ones on average, and anion vacancies' 0.6 eV; formation energies were 0.5 eV off for Schottky and Frenkel pairs, nearly all in halides, and a like calculation of neutral oxygen vacancies was 0.8 eV off."}, "notes": ["Charges from +3 to −3 were calculated, in a supercell of 80 atoms whose images lie 10.3 Å apart. There, at one mean-value k-point, away from Γ, VASP relaxed 32 defect structures with PBEsol, and then, with r²SCAN, the best at each charge that the defect held. A relaxation stops, often at its first step in the second functional, once it is predicted to gain under 4 meV more in the first or 8 meV in the second, and that gain is counted. One that runs out of steps may have up to 50 meV left. The size correction (after Kumagai and Oba) uses a static permittivity of 10.1 to 10.4 by axis.", "The remaining notes are on the crystal's structure and ground state.", "The gap in r²SCAN is typically 20 to 30% too narrow, by our tests."], "caution": "Some of these results are doubtful; see the notes after them.", "structure": {"cell": {"a": 4.707, "c": 9.184}, "sites": [["In", "4a", 0, 0, 0], ["Al", "4b", 0, 0, 0.5], ["N", "8d", 0.2985, 0.25, 0.125]], "relaxed_in": "r²SCAN", "starting_structure": "a calculated one from the Alexandria database"}, "values": {"stable_charges": null, "transition_levels": null, "formation_energy_with_fermi_level_at_valence_band_top_eV": null, "formation_energy_with_fermi_level_in_mid_gap_eV": null}, "ground_state": {"method": "r²SCAN", "program": "our DFT code", "energy_above_hull_meV_per_atom": 35, "magnetic_order": "none"}, "notes_on_the_results": {"notes": ["The band edges are HSE06's, by our DFT code, 2.5 eV apart. Aligned by the mean electrostatic potential, HSE06's valence-band top lies 0.59 eV below r²SCAN's, and its conduction-band bottom 0.11 eV above r²SCAN's, whose gap is 1.84 eV with the supercell's settings. Unless it is said below, a deep level stays put while those edges move, so its depth changes by that edge's shift.", "The defect's levels aren't settled, since at a charge of −1 a run didn't finish or didn't settle.", "The study goes on without counting those runs of the defect, so none of the numbers below is settled. That leaves no calculated state at a charge of −1, though one there may be stable. It may lie far lower, so any formation energy below may be far too high, and any charge beyond those that were calculated is a guess. As the Fermi level rises through the gap, the defect's charge goes from +3 to +1, then 0, then −2, then −3. (+3/+1) lies 0.14 eV above the valence-band top and 2.39 eV below the conduction-band bottom. It takes more than one electron at once (negative U), and there the charge +2 lies 0.44 eV higher. (+1/0) lies 1.12 eV above the valence-band top and 1.41 eV below the conduction-band bottom. (0/−2) isn't settled: at a charge of −1, a state that holds its hole may be missing. The charge of 0 may not be stable at all, since the state at a charge of −1 may lie lower. (−2/−3) lies 2.47 eV above the valence-band top and 0.06 eV below the conduction-band bottom: its hole traps itself on a single N (one with 2 Al and 1 In neighbours). That comes from the closed shell's own orbital, counted from the band edge, which avoids the self-interaction that spreads such a carrier. This level moves with that edge, so HSE06's shift is no part of its depth.", "At a charge of −3, its 4 nearest N (at first 2.16 Å away) move about 0.15 Å outwards. At a charge of 0, with three unpaired electrons and 80% of the atoms' spin on four N, its 4 nearest N (at first 2.16 Å away) move about 0.2 Å outwards. At a charge of +1, with two unpaired electrons and 79% of the atoms' spin on four N, its 4 nearest N (at first 2.16 Å away) move about 0.25 Å outwards. At a charge of +3, one N atom nearby moves 2.4 Å, into the empty site, and then has 3 N at 1.53 to 1.73 Å. At a charge of −2 the defect has the trapped hole. 71% of its orbital is on one N. The N's 2 bonds to Al, of 1.81 Å, lengthen by 0.07 Å, and its bond to In, of 2.07 Å, lengthens by 0.07 Å.", "Formation energy, not settled: 6.02 eV with the Fermi level in mid-gap (4.61 eV at the valence-band top and 4.77 eV at the conduction-band bottom), with a chemical potential, counted from the element at 0 K, of 0.00 eV for In, in equilibrium with elemental In and solid InN from the Materials Project. By these energies the crystal can't form from N₂ at 1000 K and 1 bar (−1.03 eV for N), so, of the growths that its competing phases allow, the one that needs the least of that gas is taken, whether or not it is the best. These energies put the crystal 35 meV per atom above its competing phases of other formulas, so it is taken as level with them, which narrows the chemical potentials' range or fixes them.", "At a charge of +1 the defect can capture an electron from the conduction-band bottom, which frees 1.41 eV. Its luminescence isn't settled, since its levels aren't, so these numbers are only for information. The atoms then move, by 1.2 amu^½ Å in mass-weighted distance, and give 0.34 eV to phonons, so the emission peaks at 1.07 eV. Of that relaxation, 0.15 eV is the correction for the cell's size, mostly for the ions' polarisation beyond it. The motion and its forces are only those within the cell. By the forces that set off that motion, the phonons' mean energy is 58 meV, and so the Huang–Rhys factor is 5.9. That makes the band 0.33 eV wide at half its height in the cold, and 0.37 eV at 300 K. The two states' parabolas cross 0.83 eV up, which is the classical barrier to capture without light. Any error in HSE06's gap passes into these energies.", "At a charge of −1 or above, the vacancy's holes can bond the anions around it in many ways. So further starting structures brought those anions together, or moved one towards the empty site. The most promising new structures, if any, were also relaxed in r²SCAN, and count where it finds them clearly lower. A still lower one isn't ruled out. The spin isn't settled, since with four unpaired electrons the charge of +1 lies only about 0.01 eV higher than with two. That near the valence-band top, and at so high a charge, (+3/+1) may not lie in the gap at all, given the error of the correction for the cell's size.", "These further numbers aren't settled. By r²SCAN's own states, at +3, +2, +1, 0, −2 and −3, without the trapped one, (0/−2) lies 0.57 eV below the conduction-band bottom.", "Each charge's spin was chosen at a k-point that splits degenerate levels, and in PBEsol unless another came close there, so a higher one may be the true one. At a charge of +3 it has in effect become N on In's site beside a vacancy of N. No barrier to that change was calculated, so a plain vacancy may persist, with other levels. Only the nearest neighbours are listed, so longer bonds may be left out.", "The remaining notes are on the crystal's structure and ground state.", "Another structure of this formula, one from the Materials Project in space group Pna2_1, lies 22 meV per atom below the crystal."]}, "run_times": {"this_property": ["Our DFT code, r²SCAN single point (8 atoms, 5×5×5 k-mesh): 5 s on 4 vCPUs (AMD EPYC).", "Our DFT code, HSE06 single point (8 atoms, 5×5×5 k-mesh): 16 s on 16 vCPUs (AMD EPYC).", "Our DFT code, r²SCAN single point with band energies (8 atoms, 6×6×6 k-mesh, bands at 4 k-points): 7 s on 4 vCPUs (AMD EPYC).", "Our DFT code, r²SCAN DFPT Γ-point phonons, permittivity and Born charges with their ground state (8 atoms, 128 k-points, further k-points of its own for the field's response): 21 s on 16 vCPUs (AMD EPYC).", "pydefect, finite-size charge corrections, 44 runs: 2 to 3 s each on 4 vCPUs, summing to 99 s.", "Its runs, timed or not, include those on the perfect crystal, and any on an element, but not those behind its hull of competing phases."]}}